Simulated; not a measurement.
{"formula": "Cu(OH)F", "space_group": "P2_1/c", "property": "orbital make-up of the electronic states", "method": {"name": "r²SCAN+U+rVV10 (U = 3 eV on Cu), with Löwdin's projections of the states", "program": "our DFT code", "known_error": "In our tests on eleven compounds of Cr to Ni, VASP's U, which acts on other orbitals than our DFT code's, gave the d states 1 to 9 points more of the valence edge, in one made the lowest empty state another band's, and moved the d states' centre up by up to 0.4 eV and the anion's p down by up to 0.6 in the five where those were compared, while another choice of orbitals often changes a share by 10 to 60% of itself."}, "notes": ["Our DFT code projects the states on free atoms' orbitals, made orthogonal by Löwdin's method, and our own script averages over energy, so counts and shares are approximate.", "A shell's centre is the mean energy of the middle 80% of its filled states, over all its element's atoms, and its marks are the means around their 10% and 90% points. Its count includes its share of the bonds, so a formally empty shell has one too.", "What a shell has below the lowest energy that is counted, as in the 2s bands of N, O and F, is left out, so its count can be short.", "Energies are from the valence-band top, and states are counted down to −12 eV. A shell may have gaps between its marks, so its centre is a mean and needn't be a level. Weight in a distant band can pull a mark far out, and the centre too.", "The U lowers the filled states of the shell that it acts on and raises the empty ones, so these figures depend on its size.", "The shares of the highest filled and the lowest empty state are means over any states that are degenerate with them. Those within 0.3 eV can differ, since a flatter band nearby can outweigh that state.", "The rest of the states lies in shells that aren't named, such as most elements' outer s, or in no orbital, as between the atoms. Most metals' empty p shells aren't projected on, so their neighbours' counts and shares take in part of that weight.", "The remaining notes are on the crystal's structure and ground state.", "In our tests on ten oxides and oxychlorides of divalent Cu, the gap in r²SCAN with a U missed measured ones by 0.4 eV on average, and was from 1.0 too narrow to 0.4 too wide.", "r²SCAN+U+rVV10 can choose the wrong magnetic order, or give one to a crystal that really has none."], "caution": "The crystal's structure or ground state is in some doubt; see the notes after the results.", "values": {"filled_shells": {"Cu 3d": {"electrons_per_atom": 9.2, "centre_eV": -2.98, "lower_mark_eV": -5.4, "upper_mark_eV": -1.1}, "O 2p": {"electrons_per_atom": 5.1, "centre_eV": -3.79, "lower_mark_eV": -7.1, "upper_mark_eV": -0.8}, "H 1s": {"electrons_per_atom": 0.3, "centre_eV": -6.63, "lower_mark_eV": -7.5, "upper_mark_eV": -3.2}, "F 2p": {"electrons_per_atom": 5.7, "centre_eV": -3.26, "lower_mark_eV": -5.2, "upper_mark_eV": -1.2}}, "shares_within_0.3_eV_of_the_valence_band_top_percent": {"O 2p": 58, "Cu 3d": 27, "F 2p": 13, "the rest": 2}, "shares_within_0.3_eV_of_the_conduction_band_bottom_percent": {"Cu 3d": 76, "O 2p": 13, "F 2p": 5, "the rest": 6}, "shares_of_the_highest_filled_state_percent": {"O 2p": 62, "Cu 3d": 26, "F 2p": 10, "the rest": 2}, "shares_of_the_lowest_empty_state_percent": {"Cu 3d": 81, "O 2p": 6, "F 2p": 5, "the rest": 8}}, "structure": {"cell": {"a": 5.041, "b": 6.3, "c": 5.269, "beta": 113.06}, "sites": [["Cu", "4e", 0.0086, 0.1208, 0.2423], ["O", "4e", 0.1789, 0.637, 0.6635], ["H", "4e", 0.3923, 0.6357, 0.7484], ["F", "4e", 0.2671, 0.1148, 0.6301]], "relaxed_in": "r²SCAN+U+rVV10 (U = 3 eV on Cu)", "starting_structure": "a measured one from the Crystallography Open Database"}, "ground_state": {"method": "r²SCAN+U+rVV10", "program": "our DFT code", "energy_above_hull_meV_per_atom": 0, "magnetic_order": "antiferromagnetic"}, "notes_on_the_results": {"notes": ["The remaining notes are on the crystal's structure and ground state.", "The electrons with a U may settle in several states, and this is the lowest that a search found in this cell."]}, "run_times": {"this_property": ["Our DFT code, r²SCAN+U+rVV10 single point with density of states (32 atoms, 60 k-points, 594-point k-mesh for the density of states, spin-polarised): 1.9 min on 16 vCPUs (AMD EPYC)."]}}